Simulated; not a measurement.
{"title": "Electromigration: the electrons' wind on Si as it jumps into a vacancy of Ni2Si", "method": "Plane-wave PAW DFT, at 570 eV with a Fermi–Dirac smearing of 0.1 eV and no spin–orbit coupling, in a cell of 96 sites at the cold lattice. r²SCAN relaxed this named jump's ends, from shaken starts, and its path, by a nudged elastic band of five images that also tried three routes to the side, and searched its start and top for lower electronic states. Other routes through the crystal weren't searched here. On a spline through that band, and with no further relaxation, 13 images gave self-consistent Hamiltonians on 5×5×5 k-points, which the program projected on s, p and d orbitals on 2×2×2. The highest energy is that of a parabola through the top three. The wind is from our own script, and not from that program. It sets each Hamiltonian into the infinite crystal, solves for the scattered waves at the Fermi level (broadened by 0.06 eV) to all orders, fills them as a current would with one relaxation time for all, and sums their work on the atom and its yielding neighbours. Between images it interpolates the Hamiltonians by a cubic, and takes more points of that wherever the force peaks. PBEsol, RPBE and LAK take the same path, scaled to each one's own volume of the crystal, and start from the same spin state. This is a jump in the bulk, whereas atoms in a thin line mostly move along its boundaries and faces. LAK's energies aren't given.", "our tests": "From cells of 64 sites to ones of 108 or 125, r²SCAN's K changed by 1 to 11% for the own atoms of Al, Cu and Mo, by 9 µΩ·cm (over half of a value near zero) for Rh's, and by 40% for Ni in NiAl. From about 100 sites to twice as many, it changed by 7% for that jump and by 4% for one of Al in CuAl2. Twice as many images changed it by 2% or less for Mn in Cu and Nb in Al3Nb, by 3 and 12 µΩ·cm (17% and nearly all, of values near zero) for Ir in IrAl and Rh in RhSi, and by 6 to 48% for Co in Cu, Rh, Ir, W and Co2Si, whose electronic state seems to switch on the way. A band of 11 images changed it by at most 5% in five crooked jumps, and twice the broadening raised Mo's by 11%. On unrelaxed jumps in PBEsol, a rough second route through the program's own linear response gave the force at the top within about 15% in Cu and Al and 35% in Mo. The single relaxation time is untested, and matters most where electrons and holes nearly cancel.", "lab check": "This method missed its lab check. Against 14 firmly measured effective charges times resistivities, nearly all in noble or simple metals, the main method had the wrong sign in 1 (sodium, whose cold cell distorted), and erred by a factor of 1.7 on average, with a wrong sign counted as tenfold. Against 14 less certain ones it had the wrong sign in 4, and the factor was 3.3. In transition metals its sign was wrong in 3 of 4. Most measurements include the direct force, and laboratories differ severalfold. We found none for Ru, Mo, Rh, Ir, W or a compound.", "host": {"formula": "Ni2Si", "structure": "δ phase", "space group": "Pnma (62)", "a, b and c in r²SCAN, Å": [4.929, 3.699, 7.012]}, "jump": {"sites": "from the Si site to another", "length, Å": 3.2, "in units of a, b and c": [0.42, -0.5, -0.23], "its path, in r²SCAN": "With its copies this jump leads only along chains. By itself it then carries matter only that way, so K along the jump needn't be that of the drift."}, "result": {"about": "K is the current's work over the whole jump, divided by the jump's length, the charge e and the current density. It's negative where the atom is pushed along the electrons' flow, towards the anode, and K over the metal's resistivity is the wind's part of this jump's effective charge Z*. The field's direct force isn't in it. An element's measured Z* combines all the jumps that carry it through the crystal, and a solute's also has the flow of vacancies around it.", "the wind's coefficient K, in µΩ·cm, for a current along the jump": {"r²SCAN": 44, "PBEsol": 49, "RPBE": 45, "LAK": 40}, "K with the Fermi level 0.05 eV lower and higher, in r²SCAN": [48, 39], "direction": "As calculated, with the current along the jump, the wind pushes it against the electrons' flow in each method, and their range is 20% of their mean. K's real sign may be the opposite, since this method often had the wrong sign against the few, uncertain measurements in transition metals.", "K for other currents, over the jump's length in their direction, in r²SCAN": {"along a": 100, "along b": -44, "along c": 70}, "the size of its mean force at 10 MA/cm², in r²SCAN, eV/µm": 0.044, "the highest energy over the start, with no current, eV": {"r²SCAN": 2.73, "PBEsol": 2.66, "RPBE": 2.45}, "rates": {"about": "The common logarithm of (kT/h) exp(−E/kT), per second, for this jump once the vacancy is there, with the highest energy as E. The prefactor is assumed, so it may be a power of ten or two off. In our tests, larger cells changed such barriers by up to 7%, or by up to about 2.5 powers of ten at 105 °C.", "105 °C": {"r²SCAN": -23.5, "PBEsol": -22.6, "RPBE": -19.8}, "400 °C": {"r²SCAN": -7.3, "PBEsol": -6.8, "RPBE": -5.2}}}, "along the path, in r²SCAN": {"the atom's progress along the jump at each image, Å": [0.09, 0.2, 0.37, 0.62, 0.93, 1.26, 1.6, 1.94, 2.27, 2.56, 2.8, 2.98, 3.11], "energy at each image, eV": [0.0, 0.12, 0.43, 1.04, 1.88, 2.54, 2.72, 2.35, 1.68, 0.98, 0.42, 0.11, 0.0], "K in each stretch between images, µΩ·cm": [-51, 13, 68, 77, 43, 27, 52, 77, 78, 53, 15, 0], "its nearest atoms in r²SCAN, Å": {"at the start": ["1 Ni at 2.28", "1 Ni at 2.29", "1 Ni at 2.30", "2 Ni at 2.32", "1 Ni at 2.34", "1 Ni at 2.36", "1 Ni at 2.55", "1 Ni at 2.58", "1 Ni at 2.64"], "at the top": ["1 Ni at 2.07", "1 Ni at 2.11", "1 Ni at 2.12", "1 Ni at 2.21"]}, "the whole defect's resistivity, µΩ·cm per at.%": {"by our script, with Ziman's formula, along the jump": {"at the start": 16.9, "at the middle image": 33.9}, "at the start, as a mean over directions": {"by that formula": 16.3, "by the program's own solver, in r²SCAN": 17.7}}}, "series": ["The electrons' wind on the host atoms in conductors for wiring"], "structures, in r²SCAN": {"crystal": {"primitive vectors, Å": [[0.0, -3.699, 0.0], [-4.9287, 0.0, 0.0], [0.0, 0.0, -7.0117]], "atoms, Å": ["Si -1.0332 -2.7742 -6.2098", "Si -3.8955 -0.9247 -0.8019", "Si -3.4975 -2.7742 -4.3077", "Si -1.4312 -0.9247 -2.7039", "Ni -0.2097 -2.7742 -1.4455", "Ni -4.719 -0.9247 -5.5661", "Ni -2.6741 -2.7742 -2.0603", "Ni -2.2546 -0.9247 -4.9514", "Ni -0.8422 -2.7742 -3.9257", "Ni -4.0865 -0.9247 -3.086", "Ni -3.3066 -2.7742 -6.5918", "Ni -1.6221 -0.9247 -0.4198"], "supercell, in primitive vectors": [[-2, 0, -1], [2, 0, -1], [0, -2, -1]]}, "the jump's two sites, Å": [[-1.0332, -2.7742, -6.2098], [1.0332, -4.6237, -7.8136]], "the atom and its nearest at the start, from its first site": ["Si 0.077 -0.031 -0.045", "Ni -0.601 -1.851 -1.231", "Ni 1.244 -1.849 0.702", "Ni -0.583 1.841 -1.216", "Ni 1.247 1.847 0.656", "Ni 0.179 0.009 2.276", "Ni -2.236 0.006 -0.382", "Ni 0.828 -0.022 -2.282", "Ni 2.6 -0.051 -0.403", "Ni -1.217 -1.85 1.255", "Ni -1.22 1.858 1.26", "Si 2.456 -0.003 1.88", "Si 2.047 1.82 -1.589", "Si -2.463 -0.004 1.894", "Ni -1.645 -0.024 -2.885", "Si 0.078 -3.669 -0.045", "Si 0.012 3.702 0.001", "Si -2.85 -1.85 -1.609", "Si -2.85 1.85 -1.608", "Si -0.283 -1.85 -3.475", "Si -0.387 1.832 -3.496"], "the atom and its nearest at the top, from its first site": ["Si 0.801 -1.144 -0.715", "Ni 1.312 -1.919 1.13", "Ni -0.967 -1.967 -1.529", "Ni 0.83 0.031 -2.479", "Ni 2.659 -0.018 -0.325", "Si 0.031 -3.584 -0.073", "Ni -1.174 -1.889 1.131", "Ni 0.795 -3.602 -2.289", "Ni 2.526 -3.555 -0.375", "Ni -0.485 1.769 -1.199", "Ni 0.116 0.036 2.202", "Si -0.351 -1.855 -3.646", "Ni -2.214 -0.023 -0.403", "Si 2.01 1.797 -1.548", "Ni 1.251 1.826 0.698", "Si 2.429 0.004 1.971", "Ni 1.956 -1.865 -3.82", "Ni 3.29 0.038 -2.822", "Ni -1.67 0.016 -2.918", "Ni 4.265 -1.847 -1.235", "Ni 3.753 -1.824 1.302"]}, "run_times": ["r²SCAN relaxation of the perfect crystal (12 atoms): 24 s on 8 vCPUs (AMD EPYC).", "r²SCAN relaxations and nudged elastic band in the DFT code (95 atoms): 3,278 s on 16 vCPUs (AMD EPYC).", "r²SCAN single points along a jump, with their models in local orbitals, in the DFT code (95 atoms): 15,319 s on 32 vCPUs (Intel Xeon).", "PBEsol stresses of the perfect crystal, for its volume, in the DFT code (12 atoms): 58 s on 8 vCPUs (AMD EPYC).", "PBEsol single points along a jump, with their models in local orbitals, in the DFT code (95 atoms): 4,516 s on 32 vCPUs (AMD EPYC).", "RPBE stresses of the perfect crystal, for its volume, in the DFT code (12 atoms): 58 s on 8 vCPUs (AMD EPYC).", "RPBE single points along a jump, with their models in local orbitals, in the DFT code (95 atoms): 8,373 s on 32 vCPUs (Intel Xeon).", "LAK stresses of the perfect crystal, for its volume, in the DFT code (12 atoms): 73 s on 8 vCPUs (AMD EPYC).", "LAK single points along a jump, with their models in local orbitals, in the DFT code (95 atoms): 3,822 s on 32 vCPUs (AMD EPYC).", "r²SCAN residual resistivity in the DFT code (95 atoms): 433 s on 16 vCPUs (AMD EPYC)."]}